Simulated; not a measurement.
{"formula": "Fe2VAl", "space_group": "Fm-3m", "property": "surface energy and band edges", "of": {"face": "(1 0 0)", "terminations": ["VAl, with 2 Fe at 1.41 Å beneath it as cut", "2 Fe, with VAl at 1.41 Å beneath it as cut"]}, "method": {"name": "r²SCAN on a slab, with HSE06 for the band edges that are marked so", "program": "dft", "known_error": "We haven't tested such a face's values against measurement."}, "notes": ["The slab has no spin, so any moment that Fe would take up at the face is left out.", "The surface stress is rough: in our test on one face of a metal, it went from 0.8 to 1.9 N/m with the mesh and the thickness.", "The cut breaks 25.0 Fe–Al (2.45 Å), 25.0 Fe–V (2.45 Å), 12.5 Fe–Fe (2.83 Å) and 12.5 V–Al (2.83 Å) bonds per nm², for the two new faces together.", "The slab's two sides differ, so its energy and stress are their means, and any pair of numbers is in the order of the terminations.", "The slab is bare and stoichiometric. A learned potential (PET-OMat) chose its cut and starting positions, from which r²SCAN relaxed it, with its middle held. A reconstruction may have been missed.", "The remaining notes are on the crystal's structure and ground state.", "In an intermetallic compound, boride, carbide or silicide of a transition metal, the gap in r²SCAN can be too wide as well as too narrow."], "caution": "Some of these results are doubtful; see the notes after them.", "structure": {"cell": {"a": 5.657}, "sites": [["Fe", "8c", 0.25, 0.25, 0.25], ["V", "4a", 0, 0, 0], ["Al", "4b", 0.5, 0.5, 0.5]], "relaxed_in": "r²SCAN", "starting_structure": "a calculated one from the Materials Project", "slab": {"atoms": 32, "thickness_A": 22.6, "surface_cell": {"a": 4.0, "b": 4.0, "gamma": 90.0}}}, "values": {"mean_surface_energy_J_per_m2": 3.84, "ionisation_energy_eV": null, "electron_affinity_eV": null, "mean_tensile_surface_stress_averaged_over_directions_N_per_m": 3.6, "outer_atoms_move_out_from_slab_middle_A": [{"V": -0.08, "Al": 0.1}, {"Fe": -0.12}]}, "ground_state": {"method": "r²SCAN", "program": "dft", "energy_above_hull_meV_per_atom": 0, "magnetic_order": "none"}, "notes_on_the_results": {"notes": ["Once relaxed, the slab seems to have an electric field inside, which tilts its levels from one face to the other. So its levels are unreliable, and aren't given as values.", "The slab has no gap, because its faces have states of their own or charge passes between them. Moments or a larger reconstruction could open a gap and lower the energy."]}, "run_times": {"this_property": ["The learned potential PET-OMat, first guess at the structure, which DFT may not use (4 atoms): 8 s on 4 vCPUs (Intel Xeon).", "The learned potential PET-OMat, screening and relaxations of candidate slabs, 3 runs (at most 128 atoms): from 22 s (1 face) to 49 s (7 faces) on 16 vCPUs (Intel Xeon), summing to 96 s.", "r²SCAN relaxation in a fixed cell, 4 runs (cell with vacuum): from 43 s (24 atoms, 81 k-points, 3 steps) to 82 s (28 atoms, 63 k-points, 4 steps) on 4 vCPUs (Intel Xeon 6975P-C), summing to 3.8 min.", "r²SCAN relaxation in a fixed cell, 6 runs (cell with vacuum): from 19 s (20 atoms, 36 k-points, 7 steps) to 4.0 min (56 atoms, 54 k-points, 5 steps) on 16 vCPUs (AMD EPYC), summing to 6.4 min.", "r²SCAN relaxation in a fixed cell, 2 runs (40 atoms, cell with vacuum): 6 s (24 k-points, 7 steps) and 6 s (54 k-points, 5 steps) on one H100 GPU.", "r²SCAN single point, 15 runs: from 9 s (4 atoms, 539 k-points) to 5.2 min (40 atoms, 112 k-points, cell with vacuum) on 4 vCPUs, summing to 17 min.", "r²SCAN single point, 10 runs (cell with vacuum): from 18 s (40 atoms, 15 k-points) to 4.9 min (56 atoms, 112 k-points) on 16 vCPUs, summing to 13 min.", "HSE06 single point with band energies (4 atoms, 7×7×7 k-mesh, bands at 2 k-points): 13 s on 16 vCPUs (AMD EPYC).", "r²SCAN single point with band energies (4 atoms, 7×7×7 k-mesh, bands at 1 k-point): 4 s on 4 vCPUs (AMD EPYC).", "HSE06 single point, 4 runs (cell with vacuum): from 4.4 min (20 atoms, 25 k-points) to 79 min (40 atoms, 15 k-points) on 16 vCPUs, summing to 1.9 h.", "HSE06 single point, with its SCF unconverged (20 atoms, 25 k-points, cell with vacuum): 41 s on 16 vCPUs (AMD EPYC).", "Together these used 37 vCPU-hours and 12 s of an H100.", "These runs were for 4 cuts of its faces together."]}}